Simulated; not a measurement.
{"formula": "Sr2CrSbO6", "space_group": "C2/m", "property": "band gap", "method": {"name": "HSE06, without phonons or spin–orbit coupling, but for the values that name the coupling", "program": "dft", "known_error": "In our tests on 44 magnetic insulators of 3d metals, HSE06 missed the measured gap, mostly an edge of absorption, by 0.7 eV on average, and was usually too wide."}, "notes": ["Whether the gap is direct is judged in the zone of the magnetic cell, which is twice as large as the crystal's primitive cell and folds its bands.", "Excitations within a partly filled d shell can absorb light far below this gap.", "That is with the moments along c, and is only an estimate, since a magnet's band edges may be other states in the two methods.", "The remaining notes are on the crystal's structure and ground state.", "r²SCAN+U can choose the wrong magnetic order, or give one to a crystal that really has none."], "structure": {"cell": {"a": 9.649, "b": 5.565, "c": 5.608, "beta": 125.55}, "sites": [["Sr", "4i", 0.2503, 0, 0.7478], ["Cr", "2a", 0, 0, 0], ["Sb", "2d", 0, 0.5, 0.5], ["O", "4i", 0.2514, 0, 0.1993], ["O", "8j", 0.0274, 0.251, 0.2792]], "relaxed_in": "r²SCAN+U (U = 1 eV on Cr)", "starting_structure": "a calculated one from the Materials Project"}, "values": {"band_gap_eV": 3.4, "gap_type": "indirect, but nearly direct", "least_direct_gap_eV": 3.41, "band_gap_with_spin_orbit_eV": 3.4, "sizes_of_the_largest_moments_within_atomic_spheres_μB": {"Cr": 2.46}}, "measured": ["Measured on Sr2CrSbO6 (P-1): ordered moment 2.368 μB (for Cr, 2 K, neutron powder diffraction)."], "ground_state": {"method": "r²SCAN+U", "program": "dft", "energy_above_hull_meV_per_atom": 0, "band_gap_eV": 2.07, "band_gap_with_spin_orbit_eV": 2.07, "magnetic_order": "antiferromagnetic"}, "notes_on_the_results": {"notes": ["Spin–orbit coupling doesn't change the gap in r²SCAN+U on this structure, and so is taken not to change HSE06's."]}, "run_times": {"this_property": ["HSE06 single point with band energies (20 atoms, 36 k-points, bands at 4 k-points, spin-polarised): 3.5 min on 16 vCPUs (AMD EPYC)."]}}